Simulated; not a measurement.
{"series": "Ions by the loss of H from AlHₙ(NMe3), in the gas", "what_changes": "the number of H ligands, n", "about": "These values are gathered from the members' own records, and the series may have further members that aren't given here. A pair of members is compared in the methods that have both. The methods disagree on it if two put it in opposite orders, each by more than any stated margin, and it's otherwise too close to tell if one is within that margin. Signs are counted likewise. A percentage is null where the mean size is within the margin. Agreement between methods doesn't show that they're right.", "quantities": [{"quantity": "the threshold at 0 K of dissociative attachment, with the electron on what is lost, in eV", "methods_and_checks": ["A threshold is the least energy that an electron has to bring for the parts at rest, with no barrier or resonance calculated, and a negative one means that the step gives out energy. Single points in PySCF, in a triple-zeta basis with diffuse functions (quadruple zeta for CCSD(T)), on ωB97X-D3(BJ) structures, with a shared spin–orbit shift and, unless the value is vertical, zero-point energy. A member may never have been made. Each ion has the lowest form that any start reached. Other isomers weren't searched for, and may lie lower. Thresholds of attachment aren't checked against measurements."], "members": [{"member": "e⁻ + AlH(NMe3) → Al(NMe3) + H⁻", "ωB97M-V": 2.46, "PBE0-D3(BJ)": 2.34, "r²SCAN-D4": 2.31, "B2GP-PLYP-D3(BJ)": 2.53, "CCSD(T)": 2.43}, {"member": "e⁻ + AlH2(NMe3) → AlH(NMe3) + H⁻", "ωB97M-V": 1.62, "PBE0-D3(BJ)": 1.96, "r²SCAN-D4": 2.08, "B2GP-PLYP-D3(BJ)": 2.0, "CCSD(T)": 1.8}, {"member": "e⁻ + AlH3(NMe3) → AlH2(NMe3) + H⁻", "ωB97M-V": 3.11, "PBE0-D3(BJ)": 2.96, "r²SCAN-D4": 2.9, "B2GP-PLYP-D3(BJ)": 3.19, "CCSD(T)": 3.04}], "agreement": {"margin": 0.05, "all methods": {"on_each_member's_sign": {"agree": 3, "disagree": 0}, "on_each_pair's_order": {"agree": 3, "disagree": 0}}, "PBE0-D3(BJ) against ωB97M-V": {"on_each_member's_sign": {"agree": 3, "disagree": 0}, "on_each_pair's_order": {"agree": 3, "disagree": 0}, "mean_difference": 0.0233, "mean_absolute_difference_as_percent_of_the_mean_size": 8.5, "mean_absolute_difference_in_changes_between_members_as_percent_of_their_mean_size": 32.9}, "r²SCAN-D4 against ωB97M-V": {"on_each_member's_sign": {"agree": 3, "disagree": 0}, "on_each_pair's_order": {"agree": 3, "disagree": 0}, "mean_difference": 0.0333, "mean_absolute_difference_as_percent_of_the_mean_size": 11.4, "mean_absolute_difference_in_changes_between_members_as_percent_of_their_mean_size": 45.0}, "B2GP-PLYP-D3(BJ) against ωB97M-V": {"on_each_member's_sign": {"agree": 3, "disagree": 0}, "on_each_pair's_order": {"agree": 3, "disagree": 0}, "mean_difference": 0.177, "mean_absolute_difference_as_percent_of_the_mean_size": 7.4, "mean_absolute_difference_in_changes_between_members_as_percent_of_their_mean_size": 20.8}, "CCSD(T) against ωB97M-V": {"on_each_member's_sign": {"agree": 3, "disagree": 0}, "on_each_pair's_order": {"agree": 3, "disagree": 0}, "mean_difference": 0.0267, "mean_absolute_difference_as_percent_of_the_mean_size": 3.9, "mean_absolute_difference_in_changes_between_members_as_percent_of_their_mean_size": 16.8}}}, {"quantity": "the threshold at 0 K of dissociative ionisation, in eV", "methods_and_checks": ["A threshold is the least energy that an electron has to bring for the parts at rest, with no barrier or resonance calculated, and a negative one means that the step gives out energy. Single points in PySCF, in a triple-zeta basis with diffuse functions (quadruple zeta for CCSD(T)), on ωB97X-D3(BJ) structures, with a shared spin–orbit shift and, unless the value is vertical, zero-point energy. A member may never have been made. Each ion has the lowest form that any start reached. Other isomers weren't searched for, and may lie lower. The check that follows covers only the members that are marked as within it. On 16 measured thresholds of dissociative ionisation (of halomethanes, three hydrides and three carbonyls), ωB97M-V is off by a mean of 0.25 eV (2.1%), which passes the limit of 3% that was set beforehand, as do its trends."], "members": [{"member": "e⁻ + AlH(NMe3) → Al(NMe3)⁺ + H + 2 e⁻", "ωB97M-V": 7.62, "PBE0-D3(BJ)": 7.66, "r²SCAN-D4": 7.8, "B2GP-PLYP-D3(BJ)": 7.57, "CCSD(T)": 7.78}, {"member": "e⁻ + AlH2(NMe3) → AlH(NMe3)⁺ + H + 2 e⁻", "ωB97M-V": 8.66, "PBE0-D3(BJ)": 8.65, "r²SCAN-D4": 8.75, "B2GP-PLYP-D3(BJ)": 8.59, "CCSD(T)": 8.79}, {"member": "e⁻ + AlH3(NMe3) → AlH2(NMe3)⁺ + H + 2 e⁻", "ωB97M-V": 8.94, "PBE0-D3(BJ)": 8.86, "r²SCAN-D4": 8.96, "B2GP-PLYP-D3(BJ)": 8.84, "CCSD(T)": 8.99}], "agreement": {"margin": 0.05, "all methods": {"on_each_member's_sign": {"agree": 3, "disagree": 0}, "on_each_pair's_order": {"agree": 3, "disagree": 0}}, "PBE0-D3(BJ) against ωB97M-V": {"on_each_member's_sign": {"agree": 3, "disagree": 0}, "on_each_pair's_order": {"agree": 3, "disagree": 0}, "mean_difference": -0.0167, "mean_absolute_difference_as_percent_of_the_mean_size": 0.5, "mean_absolute_difference_in_changes_between_members_as_percent_of_their_mean_size": 9.1}, "r²SCAN-D4 against ωB97M-V": {"on_each_member's_sign": {"agree": 3, "disagree": 0}, "on_each_pair's_order": {"agree": 3, "disagree": 0}, "mean_difference": 0.0967, "mean_absolute_difference_as_percent_of_the_mean_size": 1.1, "mean_absolute_difference_in_changes_between_members_as_percent_of_their_mean_size": 12.1}, "B2GP-PLYP-D3(BJ) against ωB97M-V": {"on_each_member's_sign": {"agree": 3, "disagree": 0}, "on_each_pair's_order": {"agree": 3, "disagree": 0}, "mean_difference": -0.0733, "mean_absolute_difference_as_percent_of_the_mean_size": 0.9, "mean_absolute_difference_in_changes_between_members_as_percent_of_their_mean_size": 3.8}, "CCSD(T) against ωB97M-V": {"on_each_member's_sign": {"agree": 3, "disagree": 0}, "on_each_pair's_order": {"agree": 3, "disagree": 0}, "mean_difference": 0.113, "mean_absolute_difference_as_percent_of_the_mean_size": 1.3, "mean_absolute_difference_in_changes_between_members_as_percent_of_their_mean_size": 8.3}}}, {"quantity": "the threshold at 0 K of dissociative attachment, with the electron on what remains, in eV", "methods_and_checks": ["A threshold is the least energy that an electron has to bring for the parts at rest, with no barrier or resonance calculated, and a negative one means that the step gives out energy. Single points in PySCF, in a triple-zeta basis with diffuse functions (quadruple zeta for CCSD(T)), on ωB97X-D3(BJ) structures, with a shared spin–orbit shift and, unless the value is vertical, zero-point energy. A member may never have been made. Each ion has the lowest form that any start reached. Other isomers weren't searched for, and may lie lower. Thresholds of attachment aren't checked against measurements."], "members": [{"member": "e⁻ + AlH2(NMe3) → AlH(NMe3)⁻ (as loosely held pieces) + H", "note": "AlH(NMe3)⁻ has 1 stretched or broken Al–N bond (4.45 Å). Without the long bond, its pieces are AlH (Hirshfeld charge -0.91) and C3H9N (Hirshfeld charge -0.09). So this value isn't comparable with an intact ion's.", "ωB97M-V": 2.87, "PBE0-D3(BJ)": 2.81, "r²SCAN-D4": 2.96, "B2GP-PLYP-D3(BJ)": 2.99, "CCSD(T)": 2.94}, {"member": "e⁻ + AlH3(NMe3) → AlH2(NMe3)⁻ + H", "note": "In ωB97M-V the form found of AlH2(NMe3)⁻ lies 1.20 eV above AlH(NMe2)⁻ and CH4, which were calculated separately, so it's at best metastable, and a loose complex of those would be lower.", "ωB97M-V": 3.51, "PBE0-D3(BJ)": 3.36, "r²SCAN-D4": 3.45, "B2GP-PLYP-D3(BJ)": 3.59, "CCSD(T)": 3.51}], "agreement": {"margin": 0.05, "all methods": {"on_each_member's_sign": {"agree": 2, "disagree": 0}, "on_each_pair's_order": {"agree": 1, "disagree": 0}}, "PBE0-D3(BJ) against ωB97M-V": {"on_each_member's_sign": {"agree": 2, "disagree": 0}, "on_each_pair's_order": {"agree": 1, "disagree": 0}, "mean_difference": -0.105, "mean_absolute_difference_as_percent_of_the_mean_size": 3.3, "mean_absolute_difference_in_changes_between_members_as_percent_of_their_mean_size": 14.1}, "r²SCAN-D4 against ωB97M-V": {"on_each_member's_sign": {"agree": 2, "disagree": 0}, "on_each_pair's_order": {"agree": 1, "disagree": 0}, "mean_difference": 0.015, "mean_absolute_difference_as_percent_of_the_mean_size": 2.4, "mean_absolute_difference_in_changes_between_members_as_percent_of_their_mean_size": 23.4}, "B2GP-PLYP-D3(BJ) against ωB97M-V": {"on_each_member's_sign": {"agree": 2, "disagree": 0}, "on_each_pair's_order": {"agree": 1, "disagree": 0}, "mean_difference": 0.1, "mean_absolute_difference_as_percent_of_the_mean_size": 3.1, "mean_absolute_difference_in_changes_between_members_as_percent_of_their_mean_size": 6.3}, "CCSD(T) against ωB97M-V": {"on_each_member's_sign": {"agree": 2, "disagree": 0}, "on_each_pair's_order": {"agree": 1, "disagree": 0}, "mean_difference": 0.035, "mean_absolute_difference_as_percent_of_the_mean_size": 1.1, "mean_absolute_difference_in_changes_between_members_as_percent_of_their_mean_size": 10.9}}}]}